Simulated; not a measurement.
{"formula": "SrCaHf2O6", "space_group": "Imm2", "property": "piezoelectric response", "method": {"name": "r²SCAN, from the Berry phases and stresses of strained cells, the Born charges and the vibrations at Γ, at 0 K", "program": "dft", "known_error": "In our tests of r²SCAN on three crystals like wurtzite, d₃₃ was 2 to 20% from the measured one, and a soft crystal's coefficients, or those whose electrons' and atoms' parts largely cancel, can be much further off."}, "notes": ["The coefficients are the independent ones of one domain, in Voigt's notation, with x along a and y in the plane of a and b. e is for a held strain, and d for a free crystal. Both change sign in the inverted crystal.", "The values leave out spin–orbit coupling.", "The remaining notes are on the crystal's structure and ground state.", "The gap in r²SCAN is typically 20 to 30% too narrow, by our tests."], "caution": "Some of these results are doubtful; see the notes after them.", "values": {"largest_longitudinal_e_C_per_m2": null, "largest_longitudinal_d_pC_per_N": null, "largest_shear_d_pC_per_N": null, "size_of_hydrostatic_d_pC_per_N": null, "largest_longitudinal_g_mV_m_per_N": null, "largest_thickness_coupling_k2_percent": null, "largest_shear_thickness_coupling_k2_percent": null, "largest_clamped_film_e31f_C_per_m2": null, "largest_harvesting_figure_GPa": null, "e_C_per_m2": null, "d_pC_per_N": null}, "structure": {"cell": {"a": 5.761, "b": 8.043, "c": 5.729}, "sites": [["Sr", "2a", 0, 0, 0], ["Ca", "2b", 0, 0.5, 0.0335], ["Hf", "4d", 0, 0.2501, 0.5109], ["O", "2a", 0, 0, 0.4262], ["O", "2b", 0, 0.5, 0.618], ["O", "8e", 0.2414, 0.303, 0.2502]], "relaxed_in": "r²SCAN", "starting_structure": "a calculated one, made by putting other elements into a structure from the Materials Project or the Crystallography Open Database and relaxing it with the learned potential PET-OMat"}, "ground_state": {"method": "r²SCAN", "program": "dft", "energy_above_hull_meV_per_atom": 20, "magnetic_order": "none"}, "notes_on_the_results": {"notes": ["The numbers that follow are only as calculated, and are too unsure to count as results. A small error in the forces would change the coefficients e by more than a quarter, mostly through the vibration at 39 cm⁻¹. That vibration's kinetic energy is 56% O and 43% Ca.", "Piezoelectric stress coefficients, with x along a and y in the plane of a and b: e₁₅ = −5.76, e₂₄ = −0.27, e₃₁ = −0.22, e₃₂ = 0.18 and e₃₃ = 0.39 C/m². Strain coefficients, for a free crystal, as calculated but too unsure to count: d₁₅ = −96.2, d₂₄ = −3.1, d₃₁ = −1.5, d₃₂ = 0.4 and d₃₃ = 1.6 pC/N.", "Elastic constants, with the atoms free and no field: C₁₁ = 300, C₁₂ = 74.7, C₁₃ = 125, C₂₂ = 314, C₂₃ = 97.0, C₃₃ = 337, C₄₄ = 86.7, C₅₅ = 59.9 and C₆₆ = 87.3 GPa.", "The longitudinal e is largest in size along (x, y, z) = (0.82, 0.00, 0.57), at −4.45 C/m². Of that, −0.04 comes from the electrons with the atoms held, and −4.41 from the atoms' shifts, to which the vibration at 39 cm⁻¹ (56% O and 43% Ca, by kinetic energy) gives −5.03.", "The coupling k² of a plate's longitudinal thickness vibration is too unsure to count as a result, since a strain or a vibration is so soft that a small error in its stiffness would change it by more than a quarter. A shear thickness vibration's k² is too unsure to count as a result, since a small error in the forces would change it by more than a quarter.", "A clamped film's transverse coefficient e₃₁,f is too unsure to count as a result, since a small error in the forces would change it by more than a quarter.", "The strain coefficients d are too unsure to count one by one, since together they would change by more than a quarter with C₁₁, C₂₂, … C₆₆ each 1 GPa stiffer and the vibrations stiffer by their likely error. Most of that change comes from the vibrations, the lowest of which is at 39 cm⁻¹. So stiffened, the largest longitudinal d would be 16.3 pC/N, a plate's largest voltage coefficient g would be 24.9 mV m/N and the largest shear coefficient would be 41.6 pC/N. The hydrostatic coefficient, which is the polarisation that an equal pressure on all sides gives, is less sensitive, and is 0.5 pC/N in size. For a field along the polar axis, in whichever sense gives the larger result, the least of the three principal strain coefficients is −1.5 pC/N.", "Those oversensitive figures came out as follows: the longitudinal k² 7.5%, the shear k² 30.2%, e₃₁,f 7.61 C/m², e₃₁,f²/ε 54.7 GPa, the largest longitudinal d 37.3 pC/N, a plate's largest g 35.1 mV m/N and the largest shear coefficient 96.2 pC/N."]}, "run_times": {"this_property": ["r²SCAN DFPT Γ-point phonons, permittivity and Born charges with their ground state (10 atoms, 4×4×4 k-mesh, further k-points of its own for the field's response): 30 s on 16 vCPUs (AMD EPYC).", "r²SCAN single point with Berry-phase polarisation, 7 runs (10 atoms, 5×5×5 k-mesh): 13 to 16 s each on 4 vCPUs (AMD EPYC), summing to 1.7 min.", "Together these used 15 vCPU-minutes."]}}